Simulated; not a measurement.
{"formula": "K2HgGeBr6", "space_group": "R3", "property": "band gap", "method": {"name": "HSE06, without phonons or spin–orbit coupling, but for the values that name the coupling", "program": "dft", "known_error": "In our tests on 31 oxides and halides of Zn, Cd, Ga, In, Ge, Sn or Sb, HSE06's gap was nearly always narrower than the measured one, by 0.55 eV on average."}, "notes": ["HSE06's band edges were sought on its k-mesh, at points where the ground state's bands lie at or near their edges, and where its own levels pointed to a narrower gap. So a place that symmetry doesn't fix is usually taken from those bands, and is only rough.", "The change that spin–orbit coupling makes to the gap is from HSE06 made self-consistent with it.", "Coordinates of k are in the reciprocal axes of the conventional cell."], "caution": "The crystal's structure or ground state is in some doubt; see the notes after the results.", "values": {"band_gap_eV": 1.31, "gap_type": "indirect", "valence_top_at": "zone-boundary point k = (0, 0.5, 1)", "conduction_bottom_at": "zone-boundary point k = (0.5, 0, 0.5)", "least_direct_gap_eV": 2.11, "least_direct_gap_at": "near k = (0.56, −0.19, 0.67)", "band_gap_with_spin_orbit_eV": 1.29, "least_direct_gap_with_spin_orbit_eV": 2.08}, "structure": {"cell": {"a": 7.717, "c": 18.475}, "sites": [["K", "3a", 0, 0, 0], ["K", "3a", 0, 0, 0.4993], ["Hg", "3a", 0, 0, 0.265], ["Ge", "3a", 0, 0, 0.7656], ["Br", "9b", 0.0073, 0.4226, 0.5198], ["Br", "9b", 0.0878, 0.7542, 0.3538]], "relaxed_in": "r²SCAN+rVV10", "starting_structure": "a calculated one from the Alexandria database"}, "ground_state": {"method": "r²SCAN+rVV10", "program": "dft", "energy_above_hull_meV_per_atom": 48, "band_gap_eV": 0.86, "band_gap_with_spin_orbit_eV": 0.85, "magnetic_order": "none"}, "notes_on_the_results": {"notes": ["The remaining notes are on the crystal's structure and ground state.", "The crystal's relaxation moved far from the starting structure."]}, "run_times": {"this_property": ["HSE06 single point with band energies, 2 runs (10 atoms, bands at 2 k-points): 10 s (16 k-points) and 49 s (4×4×4 k-mesh) on 16 vCPUs.", "HSE06+SOC single point with band energies (10 atoms, 16 k-points, bands at 2 k-points): 4.7 min on 16 vCPUs (Intel Xeon).", "Together these used 90 vCPU-minutes."]}}